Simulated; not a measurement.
{"formula": "KMnSbSe3", "space_group": "P2_1/m", "property": "Mössbauer parameters", "of": {"nucleus": "121Sb"}, "method": {"name": "r²SCAN+rVV10", "program": "dft", "known_error": "In our tests its isomer shifts missed 16 measured ones by 0.5 mm/s on average, and its quadrupole couplings missed 83 measured ones of various elements, three of them Sb's, by 10% in the median."}, "notes": ["The parameters are for atoms at rest. Velocities are for the γ ray of 37.13 keV. The coupling is eQVzz, for the ground level's tabulated quadrupole moment Q of −543 mb (Stone, IAEA, INDC(NDS)-0833, 2021).", "The hyperfine field rests on the calculated magnetic order, leaves out its orbital and dipolar parts, and isn't given as a value. At Sb in Pd₂MnSb it was 15% too large (Phys. Rev. C 13, OSTI 7362589).", "The isomer shift is against InSb, from the density at the nucleus by a straight line that is fitted to the measured shifts of 16 sites. In our tests that line put InSb itself at +0.47 mm/s, and not at zero. How well it ranks similar crystals hasn't been tested.", "Spin–orbit coupling is left out, which can move the gradients at and beside Sb. In our tests it moved some heavy elements' by next to nothing, and Bi's in Bi₂Se₃ by over half.", "The gradients are those of the magnetic state, whose order, uneven filling of the orbitals or slight distortion can give a site a gradient or an asymmetry that the structure's symmetry forbids.", "The remaining notes are on the crystal's structure and ground state.", "Without a U, the gap in r²SCAN+rVV10 of a compound with moments on an open d shell can be several times too narrow.", "r²SCAN+rVV10 can choose the wrong magnetic order, or give one to a crystal that really has none."], "structure": {"cell": {"a": 9.173, "b": 4.139, "c": 9.617, "beta": 103.37}, "sites": [["K", "2e", 0.1795, 0.25, 0.2221], ["Mn", "2e", 0.0845, 0.25, 0.5977], ["Sb", "2e", 0.6585, 0.25, 0.1334], ["Se", "2e", 0.1283, 0.25, 0.8675], ["Se", "2e", 0.5688, 0.25, 0.8554], ["Se", "2e", 0.8076, 0.25, 0.4939]], "relaxed_in": "r²SCAN+rVV10", "starting_structure": "a calculated one from the Alexandria database"}, "values": {"sites": {"Sb": {"isomer_shift_mm_per_s": -7.29, "quadrupole_coupling_mm_per_s": 6.02, "Vzz_1e21_V_per_m2": -13.7, "asymmetry": 0.08, "Vzz_axis": "towards a neighbouring Se", "contact_hyperfine_field_T": null}}}, "ground_state": {"method": "r²SCAN+rVV10", "program": "dft", "energy_above_hull_meV_per_atom": 16, "magnetic_order": "antiferromagnetic"}, "notes_on_the_results": {"notes": ["At Sb the calculation gives a contact hyperfine field of size 10.3 T.", "By Löwdin's projections, Sb's valence shell holds 1.92 s and 2.42 p electrons, of which the p orbital along the axis of Vzz holds 0.85 electrons, and the two across it 0.79 each on average. These counts move charge from anions to cations, so they compare only between sites with like neighbours, and to about 0.03 electron. In our tests an imbalance of under 0.2 electron followed the gradient poorly. In a few test crystals an s electron was worth about −19 mm/s of shift, and a p electron +1."]}, "run_times": {"this_property": ["r²SCAN+rVV10 single point with electric field gradients (24 atoms, 60 k-points, spin-polarised): 77 s on 16 vCPUs (Intel Xeon).", "r²SCAN+rVV10 single point (24 atoms, 60 k-points, spin-polarised): 97 s on 16 vCPUs (Intel Xeon).", "Together these used 46 vCPU-minutes."]}}